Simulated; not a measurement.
{"material": "amorphous Al₀.₉Zr₀.₁O₁.₁₃N₀.₂₈ on GaN", "family": "amorphous insulators on GaN and silicon carbide", "design": {"channel": "GaN", "host": "Al", "guest": "Zr", "share": 0.1, "nitrogen": 0.2}, "what": "one cell of amorphous Al₀.₉Zr₀.₁O₁.₁₃N₀.₂₈", "formula": "Al46Zr5N14O58", "method": "Quenched from the melt with the learned potential PET-MAD, which also gave the vibrations, and relaxed with its cell in r²SCAN (our DFT code). The gap with vibrations is from one snapshot, so its difference from the gap at rest is noisy. A gap is at Γ. It passes over one filled level for every 20 anions, and up to as many empty ones that are spread over fewer than ten atoms. The optical permittivity is from r²SCAN in VASP.", "check_against_measurements": {"summary": "Barriers for holes were compared with 18 photoemission values from three groups, mostly of simple oxides on GaN. A change of insulator within one group's values was 0.63 eV off, against 1.03 eV for predicting no change, but among the metal oxides alone it was hardly better than predicting no change. Barriers for electrons failed the same check (1.6 eV off, no better than no change), and oxynitrides, the interface's own dipole and the other properties are unchecked.", "properties": {"barrier for holes": {"bar": "missed, with an error in a change of 0.63 eV, where 0.5 was allowed and predicting no change gives 1.03", "least_change_taken_as_resolved": "0.65 eV"}}, "failed": {"barrier for electrons": "an error in a change of 1.63 eV, against a bar of 0.50 and 1.60 for predicting no change"}}, "known_limit": "Against 12 measured cases on GaN and SiC, ten of this method's conduction edges were within about 0.8 eV, as often high as low. MgO's was about 3 eV too low, and that of an oxide of Al and Ti 1.5 eV too high. So a change in the barrier for electrons between insulators was no better than predicting none.", "caveats": ["By our own rule, a cell is partly crystallised if its cations' strongest Bragg peak is over half a perfect crystal's. Glassy ones have 0.15 to 0.4 of it, and some lie between.", "The hybrid's gaps of these glasses can miss those of real films by about 2 eV either way. Silica's is 9.9 eV against a measured 8.9 (Afanas'ev and Stesmans, 2000), and MgO's barriers on GaN are 2.3 eV for holes and 0.1 for electrons, against a measured 1.2 and 2.8 (Supardan and colleagues, 2019)."], "quench_ps": 13.8, "partly_crystallised": false, "gap_ev": {"r2scan": 3.433, "hse06": 4.312, "dielectric_dependent_pbe0": 5.629, "dielectric_dependent_pbe0_with_vibrations": 5.391}, "cations": {"Al": {"anions_around": 4.13, "median_bond_angstrom": 1.806}, "Zr": {"anions_around": 6.2, "median_bond_angstrom": 2.194}}, "largest_force_left_ev_angstrom": 0.022, "structure_from_learned_potential": {"lattice_angstrom": [[11.467, 0.0, 0.0], [0.0, 11.467, 0.0], [0.0, 0.0, 11.467]], "sites_fractional": [["Zr", 0.6061, 0.9035, 0.0793], ["O", 0.1527, 0.7437, 0.3942], ["N", 0.5439, 0.7637, 0.2025], ["O", 0.4855, 0.1962, 0.2486], ["O", 0.0455, 0.9804, 0.3597], ["O", 0.9654, 0.1849, 0.4663], ["O", 0.3629, 0.7848, 0.3571], ["Al", 0.3048, 0.833, 0.6477], ["N", 0.7281, 0.2372, 0.419], ["Zr", 0.2282, 0.917, 0.3862], ["O", 0.2339, 0.0893, 0.7132], ["N", 0.5312, 0.6267, 0.4722], ["N", 0.2409, 0.3338, 0.8562], ["N", 0.4575, 0.8047, 0.9661], ["Al", 0.6931, 0.6151, 0.4641], ["O", 0.0044, 0.0026, 0.6267], ["Al", 0.1934, 0.0222, 0.0937], ["Al", 0.3908, 0.38, 0.8983], ["Zr", 0.3544, 0.8224, 0.1186], ["Al", 0.3854, 0.082, 0.7213], ["O", 0.2111, 0.9225, 0.5617], ["Al", 0.4829, 0.3444, 0.6236], ["Al", 0.1628, 0.4214, 0.4146], ["Al", 0.3583, 0.5107, 0.2268], ["Al", 0.1359, 0.9696, 0.7007], ["Zr", 0.6301, 0.3476, 0.3269], ["Al", 0.8228, 0.7267, 0.2552], ["O", 0.3091, 0.6328, 0.1392], ["O", 0.7563, 0.8123, 0.9879], ["Al", 0.4871, 0.0453, 0.2791], ["Al", 0.9431, 0.0891, 0.7499], ["Al", 0.1789, 0.3161, 0.1597], ["O", 0.201, 0.8352, 0.7594], ["O", 0.1498, 0.6474, 0.92], ["Al", 0.7042, 0.1951, 0.5672], ["Al", 0.5422, 0.1448, 0.9435], ["Al", 0.1591, 0.8041, 0.9033], ["O", 0.4998, 0.3847, 0.79], ["O", 0.1409, 0.3258, 0.3031], ["O", 0.3234, 0.6996, 0.5767], ["Al", 0.7663, 0.1528, 0.9512], ["O", 0.0369, 0.5147, 0.4287], ["Al", 0.762, 0.9023, 0.8567], ["N", 0.6546, 0.0887, 0.0478], ["Al", 0.2465, 0.5696, 0.0114], ["O", 0.6178, 0.0615, 0.5797], ["Al", 0.9952, 0.2914, 0.5771], ["N", 0.873, 0.1333, 0.2185], ["O", 0.487, 0.6866, 0.7588], ["N", 0.6412, 0.9997, 0.2677], ["Al", 0.953, 0.9932, 0.2269], ["Al", 0.5014, 0.9712, 0.5303], ["O", 0.0055, 0.446, 0.8738], ["Al", 0.5202, 0.7579, 0.3637], ["Al", 0.9034, 0.4916, 0.3412], ["O", 0.9379, 0.6389, 0.2957], ["O", 0.6567, 0.214, 0.8597], ["O", 0.4992, 0.3525, 0.4574], ["O", 0.7614, 0.6115, 0.6012], ["Al", 0.3939, 0.2372, 0.1353], ["O", 0.8519, 0.8761, 0.2451], ["O", 0.9263, 0.6262, 0.7441], ["Al", 0.1119, 0.3655, 0.9463], ["Al", 0.8693, 0.2273, 0.3515], ["O", 0.4367, 0.0641, 0.8635], ["O", 0.446, 0.9792, 0.1409], ["O", 0.8724, 0.5802, 0.9722], ["O", 0.5838, 0.8675, 0.4566], ["Al", 0.4569, 0.6292, 0.625], ["Al", 0.9628, 0.026, 0.4829], ["O", 0.3741, 0.5332, 0.9332], ["O", 0.733, 0.7412, 0.3794], ["O", 0.7502, 0.4964, 0.3799], ["O", 0.9093, 0.3584, 0.2662], ["O", 0.144, 0.3445, 0.5523], ["Al", 0.4874, 0.6496, 0.9089], ["O", 0.514, 0.5091, 0.2461], ["O", 0.8927, 0.3973, 0.5891], ["Al", 0.44, 0.4919, 0.4506], ["O", 0.4106, 0.482, 0.6073], ["Al", 0.9143, 0.2678, 0.1336], ["N", 0.2303, 0.8917, 0.0083], ["O", 0.4535, 0.2654, 0.9947], ["Al", 0.7041, 0.1287, 0.195], ["O", 0.8165, 0.9717, 0.4721], ["O", 0.3316, 0.3718, 0.1713], ["O", 0.8383, 0.2936, 0.996], ["Al", 0.6459, 0.3454, 0.7876], ["O", 0.4028, 0.0122, 0.4118], ["Al", 0.9844, 0.9577, 0.9482], ["O", 0.0286, 0.2221, 0.7124], ["N", 0.4297, 0.9313, 0.6735], ["Al", 0.0219, 0.6728, 0.4237], ["N", 0.8562, 0.0378, 0.8885], ["O", 0.7697, 0.4351, 0.8007], ["Al", 0.9933, 0.6331, 0.8852], ["O", 0.3908, 0.224, 0.6553], ["O", 0.0667, 0.0159, 0.8334], ["N", 0.2967, 0.5202, 0.381], ["O", 0.7465, 0.6372, 0.1624], ["N", 0.6058, 0.5901, 0.9931], ["O", 0.0001, 0.8023, 0.9141], ["O", 0.635, 0.3104, 0.639], ["O", 0.2404, 0.9544, 0.2235], ["Al", 0.7518, 0.9802, 0.6163], ["Al", 0.7197, 0.9048, 0.368], ["Al", 0.8444, 0.5052, 0.6793], ["Al", 0.7459, 0.6591, 0.0076], ["O", 0.9514, 0.7463, 0.5294], ["Al", 0.8624, 0.4303, 0.9239], ["O", 0.1647, 0.4531, 0.0622], ["N", 0.7855, 0.8583, 0.7072], ["Al", 0.4805, 0.9032, 0.8359], ["O", 0.2516, 0.1695, 0.1168], ["O", 0.0339, 0.9982, 0.0927], ["Zr", 0.2095, 0.2622, 0.7022], ["Al", 0.5874, 0.6158, 0.1525], ["Al", 0.2831, 0.6726, 0.4273], ["O", 0.0532, 0.2751, 0.0657], ["O", 0.8124, 0.1227, 0.6576], ["Al", 0.8588, 0.7342, 0.6466], ["O", 0.6963, 0.2855, 0.1849], ["O", 0.619, 0.946, 0.8752]]}, "structure_after_r2scan": {"lattice_angstrom": [[11.766, -0.312, -0.027], [-0.312, 11.176, 0.089], [-0.027, 0.089, 11.423]], "sites_fractional": [["Zr", 0.6029, 0.8949, 0.0769], ["O", 0.1596, 0.7415, 0.3954], ["N", 0.5479, 0.7619, 0.2053], ["O", 0.4793, 0.2007, 0.2518], ["O", 0.0438, 0.9832, 0.3554], ["O", 0.9628, 0.1904, 0.4638], ["O", 0.3665, 0.7843, 0.3552], ["Al", 0.2966, 0.8332, 0.6467], ["N", 0.7291, 0.2422, 0.4223], ["Zr", 0.2391, 0.9188, 0.3868], ["O", 0.233, 0.0873, 0.7228], ["N", 0.5315, 0.6259, 0.4759], ["N", 0.2401, 0.3354, 0.8524], ["N", 0.4552, 0.8049, 0.9675], ["Al", 0.6904, 0.6136, 0.4679], ["O", 0.007, 0.008, 0.6214], ["Al", 0.1872, 0.0185, 0.0937], ["Al", 0.3902, 0.3791, 0.8979], ["Zr", 0.3511, 0.8263, 0.1151], ["Al", 0.3808, 0.0799, 0.7271], ["O", 0.2081, 0.9263, 0.5601], ["Al", 0.4859, 0.3448, 0.6253], ["Al", 0.1567, 0.4195, 0.4065], ["Al", 0.3583, 0.5116, 0.2266], ["Al", 0.1309, 0.9677, 0.6975], ["Zr", 0.6265, 0.3428, 0.3277], ["Al", 0.8176, 0.7287, 0.2605], ["O", 0.3094, 0.6331, 0.1373], ["O", 0.7593, 0.8126, 0.9889], ["Al", 0.4925, 0.0466, 0.2795], ["Al", 0.9454, 0.0861, 0.7493], ["Al", 0.18, 0.3123, 0.1524], ["O", 0.1935, 0.8321, 0.7564], ["O", 0.15, 0.6468, 0.9205], ["Al", 0.7101, 0.2048, 0.5747], ["Al", 0.5431, 0.1478, 0.9491], ["Al", 0.1549, 0.8071, 0.9036], ["O", 0.501, 0.387, 0.7925], ["O", 0.1361, 0.3222, 0.2942], ["O", 0.3235, 0.6988, 0.5771], ["Al", 0.7656, 0.1494, 0.9458], ["O", 0.0357, 0.5139, 0.4205], ["Al", 0.761, 0.899, 0.8535], ["N", 0.6551, 0.0833, 0.0441], ["Al", 0.2488, 0.5706, 0.0064], ["O", 0.6245, 0.0628, 0.5851], ["Al", 0.9957, 0.2927, 0.5805], ["N", 0.8718, 0.1344, 0.2186], ["O", 0.4893, 0.6911, 0.7593], ["N", 0.6396, 0.0038, 0.2698], ["Al", 0.9519, 0.9957, 0.2266], ["Al", 0.5056, 0.9728, 0.5343], ["O", 0.0037, 0.4488, 0.8776], ["Al", 0.5197, 0.7581, 0.3656], ["Al", 0.8979, 0.4954, 0.339], ["O", 0.9344, 0.6491, 0.2983], ["O", 0.6567, 0.2182, 0.8628], ["O", 0.5002, 0.35, 0.4618], ["O", 0.7649, 0.6097, 0.6019], ["Al", 0.3898, 0.2368, 0.1368], ["O", 0.8424, 0.8819, 0.2423], ["O", 0.9293, 0.6286, 0.7448], ["Al", 0.1103, 0.3623, 0.938], ["Al", 0.8646, 0.2297, 0.3517], ["O", 0.4452, 0.0604, 0.8635], ["O", 0.4484, 0.9798, 0.1429], ["O", 0.8706, 0.5778, 0.9767], ["O", 0.5837, 0.8696, 0.4601], ["Al", 0.4545, 0.631, 0.6253], ["Al", 0.9651, 0.0274, 0.4771], ["O", 0.3741, 0.534, 0.9332], ["O", 0.7314, 0.7445, 0.3842], ["O", 0.7488, 0.4988, 0.3808], ["O", 0.9077, 0.3642, 0.26], ["O", 0.1419, 0.3466, 0.5484], ["Al", 0.4896, 0.6509, 0.911], ["O", 0.5098, 0.5068, 0.2512], ["O", 0.8946, 0.3946, 0.5952], ["Al", 0.4383, 0.487, 0.4493], ["O", 0.4071, 0.4774, 0.6081], ["Al", 0.9235, 0.2678, 0.1327], ["N", 0.2317, 0.8941, 0.0076], ["O", 0.4524, 0.2643, 0.9962], ["Al", 0.7091, 0.1277, 0.1889], ["O", 0.8176, 0.9758, 0.4706], ["O", 0.3299, 0.3721, 0.1668], ["O", 0.8403, 0.2896, 0.0], ["Al", 0.643, 0.3525, 0.7914], ["O", 0.4093, 0.0116, 0.4141], ["Al", 0.9776, 0.952, 0.9496], ["O", 0.0349, 0.2244, 0.7166], ["N", 0.4247, 0.9317, 0.6729], ["Al", 0.0246, 0.6764, 0.4231], ["N", 0.8578, 0.038, 0.8889], ["O", 0.7714, 0.4373, 0.8038], ["Al", 0.9944, 0.6288, 0.8882], ["O", 0.39, 0.2224, 0.6563], ["O", 0.06, 0.0053, 0.8306], ["N", 0.2973, 0.5155, 0.3797], ["O", 0.7437, 0.6333, 0.1667], ["N", 0.6043, 0.5926, 0.9953], ["O", 0.0009, 0.795, 0.9221], ["O", 0.635, 0.3168, 0.6426], ["O", 0.2382, 0.9536, 0.2236], ["Al", 0.7545, 0.983, 0.6139], ["Al", 0.7184, 0.9092, 0.3674], ["Al", 0.8466, 0.5049, 0.6799], ["Al", 0.7482, 0.6551, 0.0108], ["O", 0.9592, 0.7496, 0.5297], ["Al", 0.8627, 0.428, 0.926], ["O", 0.1666, 0.4484, 0.056], ["N", 0.7936, 0.8597, 0.705], ["Al", 0.4835, 0.8981, 0.8301], ["O", 0.2485, 0.1682, 0.114], ["O", 0.0319, 0.9936, 0.0929], ["Zr", 0.2147, 0.2645, 0.6968], ["Al", 0.5878, 0.6136, 0.1549], ["Al", 0.2838, 0.669, 0.4274], ["O", 0.0543, 0.2651, 0.0586], ["O", 0.8181, 0.1289, 0.6594], ["Al", 0.8656, 0.7373, 0.6453], ["O", 0.6906, 0.2848, 0.1873], ["O", 0.6223, 0.9358, 0.8634]]}, "run_times": ["r²SCAN and HSE06 on the channel's crystal in our DFT code (4 atoms): 11 s on 16 vCPUs (Intel Xeon).", "melt, quench and vibrations of the glass with PET-MAD, 6 runs (123 atoms): 1,452 to 2,868 s each on 4 vCPUs (AMD EPYC, Intel Xeon).", "r²SCAN relaxation of the glass in our DFT code, 6 runs (123 atoms): 143 to 448 s each on 16 vCPUs (AMD EPYC, Intel Xeon).", "levels of the glass in our DFT code, once with HSE06 and twice with dielectric-dependent PBE0, 6 runs (123 atoms): 158 to 233 s each on 16 vCPUs (AMD EPYC, Intel Xeon).", "melt and quench of the insulator on the channel with PET-MAD, 10 runs (306 atoms): 778 to 1,897 s each on 16 vCPUs (AMD EPYC, Intel Xeon).", "r²SCAN relaxation of the stack in our DFT code, 10 runs (396 atoms): 290 to 830 s each on 16 vCPUs (AMD EPYC)."]}